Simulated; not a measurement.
{"formula": "Sc6IrAg5", "space_group": "Immm", "property": "Mössbauer parameters", "of": {"nucleus": "193Ir"}, "method": {"name": "r²SCAN", "program": "dft", "known_error": "These runs use's own PAW data, which differ from the ground state's."}, "notes": ["Spin–orbit coupling is left out, which can move the gradients at and beside Ir. In our tests it moved some heavy elements' by next to nothing, and Bi's in Bi₂Se₃ by over half."], "structure": {"cell": {"a": 4.771, "b": 6.783, "c": 14.32}, "sites": [["Sc", "4g", 0, 0.2328, 0], ["Sc", "8l", 0, 0.2597, 0.3415], ["Ir", "2b", 0, 0.5, 0.5], ["Ag", "2c", 0.5, 0.5, 0], ["Ag", "4i", 0, 0, 0.1767], ["Ag", "4j", 0.5, 0, 0.334]], "relaxed_in": "r²SCAN", "starting_structure": "a guess, made by putting other elements into another crystal's structure, and relaxing or resizing it with learned potentials"}, "values": {"sites": {"Ir": {"isomer_shift_mm_per_s": 2.13, "quadrupole_splitting_mm_per_s": -0.95, "Vzz_1e21_V_per_m2": -6.12, "asymmetry": 0.21, "Vzz_axis": "along a"}}}, "ground_state": {"method": "r²SCAN", "program": "dft", "energy_above_hull_meV_per_atom": 6, "magnetic_order": "none"}, "notes_on_the_results": {"notes": ["The parameters are for atoms at rest. Velocities are for the γ ray of 73 keV. The splitting has the sign of eQVzz, for the ground level's tabulated quadrupole moment Q of +751 mb (Stone, IAEA, INDC(NDS)-0833, 2021).", "At Ir, a coarser mesh of k-points changes the quadrupole splitting by 0.05 mm/s.", "By Löwdin's projections in the DFT code, Ir's d orbitals hold 8.16 electrons, and dxy + dx²−y² − (dxz + dyz)/2 − dz² is −0.01, with z along the axis of Vzz. These counts move charge from anions to cations, so they compare only between sites with like neighbours, and to about 0.03 electron. A positive imbalance makes Vzz more positive, but uneven p orbitals, which aren't counted, often outweigh it.", "The isomer shift is against Ir metal, from the density at the nucleus by a straight line that is fitted to the measured shifts of 7 sites. So few sites make the known error itself unsure, and five of them are complex ions, which we calculated in salts of our own choice."]}, "run_times": {"this_property": ["r²SCAN single point with electric field gradients (12 atoms, 960 k-points): 2.3 min on 4 vCPUs (Intel Xeon).", "r²SCAN single point with electric field gradients on a coarser k-mesh as a check (12 atoms, 432 k-points): 36 s on 4 vCPUs (Intel Xeon).", "r²SCAN single point (12 atoms, 432 k-points): 11 s on 16 vCPUs (AMD EPYC).", "Together these used 15 vCPU-minutes."]}}